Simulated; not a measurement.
{"formula": "Ga2AlCrO6", "space_group": "R3", "property": "band gap", "method": {"name": "HSE06, without phonons or spin–orbit coupling", "program": "dft", "known_error": "In our tests on 44 magnetic insulators of 3d metals, HSE06 missed the measured gap, mostly an edge of absorption, by 0.7 eV on average, and was usually too wide."}, "notes": ["Whether the gap is direct is judged in the zone of the magnetic cell, which is twice as large as the crystal's primitive cell and folds its bands.", "Excitations within a partly filled d shell can absorb light far below this gap.", "The remaining notes are on the crystal's structure and ground state.", "r²SCAN+U can choose the wrong magnetic order, or give one to a crystal that really has none."], "structure": {"cell": {"a": 4.935, "c": 13.35}, "sites": [["Ga", "3a", 0, 0, 0], ["Ga", "3a", 0, 0, 0.4992], ["Al", "3a", 0, 0, 0.2069], ["Cr", "3a", 0, 0, 0.7055], ["O", "9b", 0.0292, 0.3488, 0.2741], ["O", "9b", 0.0373, 0.6712, 0.7772]], "relaxed_in": "r²SCAN+U (U = 1 eV on Cr)", "starting_structure": "a calculated one from the Alexandria database"}, "values": {"band_gap_eV": 5.07, "gap_type": "indirect", "least_direct_gap_eV": 5.28, "sizes_of_the_largest_moments_within_atomic_spheres_μB": {"Cr": 2.46}}, "ground_state": {"method": "r²SCAN+U", "program": "dft", "energy_above_hull_meV_per_atom": 20, "band_gap_eV": 3.81, "magnetic_order": "antiferromagnetic"}, "run_times": {"this_property": ["HSE06 single point with band energies (20 atoms, 32 k-points, bands at 3 k-points, spin-polarised): 64 s on 16 vCPUs (AMD EPYC)."]}}